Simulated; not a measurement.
{"formula": "GdPt4In", "space_group": "F-43m", "property": "orbital make-up of the electronic states", "method": {"name": "r²SCAN, with Löwdin's projections of the states", "program": "our DFT code", "known_error": "In our tests on 61 crystals, our DFT code and VASP agreed within 0.05 eV on a centre and 1 point on a share nine times in ten, but another choice of orbitals often changes a share by 10 to 60% of itself, and typically moves a centre by 0.1 eV, or by 0.3 for an early metal's d and 0.7 for a metal's p."}, "notes": ["Our DFT code projects the states on free atoms' orbitals, made orthogonal by Löwdin's method, and our own script averages over energy, so counts and shares are approximate.", "A shell's centre is the mean energy of the middle 80% of its filled states, over all its element's atoms, and its marks are the means around their 10% and 90% points. Its count includes its share of the bonds, so a formally empty shell has one too.", "r²SCAN puts Gd's filled 4f states about 3 eV too high, and its empty ones too low.", "Energies are from the Fermi level, and states are counted down to −12 eV, or −17 for Gd 5d, In 5s and In 5p. A shell may have gaps between its marks, so its centre is a mean and needn't be a level. Weight in a distant band can pull a mark far out, and the centre too.", "Densities of states are of both spins, and are converged to about 5%, except beside narrow peaks and in dips. Those at the Fermi level are averaged over about 0.1 eV, so beside a steep edge they take in its tail.", "The rest of the states lies in shells that aren't named, such as most elements' outer s, or in no orbital, as between the atoms. Most metals' empty p shells aren't projected on, so their neighbours' counts and shares take in part of that weight.", "The d shell of Gd is wide enough to take in part of the neighbours' states, so its weight in the filled states and at the Fermi level can be too high.", "These states are calculated without spin–orbit coupling, which would split Gd 4f, In 5p and Pt 5d.", "The remaining notes are on the crystal's structure and ground state.", "r²SCAN can choose the wrong magnetic order in a metal."], "caution": "The crystal's structure or ground state is in some doubt; see the notes after the results.", "structure": {"cell": {"a": 7.606}, "sites": [["Gd", "4a", 0, 0, 0], ["Pt", "16e", 0.6245, 0.6245, 0.6245], ["In", "4c", 0.25, 0.25, 0.25]], "relaxed_in": "r²SCAN", "starting_structure": "a calculated one from the Materials Project"}, "values": {"filled_shells": {"Gd 5d": {"electrons_per_atom": 2.2, "centre_eV": -3.56, "lower_mark_eV": -6.7, "upper_mark_eV": -1.0}, "Gd 4f": {"electrons_per_atom": 7.1, "centre_eV": -5.41, "lower_mark_eV": -5.5, "upper_mark_eV": -5.2}, "Pt 5d": {"electrons_per_atom": 8.9, "centre_eV": -3.51, "lower_mark_eV": -5.9, "upper_mark_eV": -1.3}, "In 5s": {"electrons_per_atom": 1.3, "centre_eV": -5.56, "lower_mark_eV": -8.2, "upper_mark_eV": -0.9}, "In 5p": {"electrons_per_atom": 1.9, "centre_eV": -4.2, "lower_mark_eV": -6.7, "upper_mark_eV": -0.9}}, "states_at_the_fermi_level_per_eV_per_atom": 0.55, "mean_states_per_eV_per_atom_in_ranges_from_the_fermi_level": {"−1.5 to 0 eV": 0.67, "−0.3 to 0 eV": 0.45, "0 to 0.3 eV": 0.5, "0 to 1.5 eV": 0.46}, "shares_at_the_fermi_level_percent": {"Pt 5d": 52, "In 5p": 18, "Gd 5d": 9, "In 5s": 1, "Gd 4f": 1, "the rest": 17}, "states_at_the_fermi_level_per_eV_per_atom_of_its_element": {"Gd 5d": 0.31, "Gd 4f": 0.045, "Pt 5d": 0.43, "In 5s": 0.046, "In 5p": 0.6}}, "ground_state": {"method": "r²SCAN", "program": "our DFT code", "energy_above_hull_meV_per_atom": 9, "magnetic_order": "ferromagnetic", "kind_of_order_is_decided_in_this_method": false}, "notes_on_the_results": {"notes": ["Within 1.5 eV of the Fermi level the density of states, per eV and atom and averaged over about 0.1 eV, is highest (1.27) at −1.45 eV. Within 1.5 eV of the Fermi level it is lowest (0.22) at +0.65 eV.", "The remaining notes are on the crystal's structure and ground state.", "The magnetic order is undecided, since the lowest states are too close to rank with confidence."]}, "run_times": {"this_property": ["Our DFT code, r²SCAN single point with density of states (6 atoms, 8×8×8 k-mesh, 15×15×15 k-mesh for the density of states, spin-polarised): 2.5 min on 4 vCPUs (AMD EPYC)."]}}